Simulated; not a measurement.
{"formula": "Tl2TeBr6", "space_group": "P4/mnc", "property": "relaxed structure and ground state", "method": {"name": "r²SCAN", "program": "VASP 6.6.1", "in_general": "The crystal is relaxed with density functional theory in VASP, a plane-wave PAW code, using r²SCAN, a meta-GGA functional, with spin. DFT starts from a learned potential's guess (PET-MAD or PET-OMat) where that lies near the starting structure, and from the starting structure too where the guess goes far. A few collinear magnetic orders are tried wherever a moment survives, and the relaxation keeps the starting symmetry unless such an order lowers it. All this is at 0 K, for perfectly ordered crystals, without zero-point energy, spin–orbit coupling, a Hubbard U or long-range dispersion forces. VASP gives the energies, forces and stresses, and our own optimiser moves the atoms and the cell, with the stress corrected for the finite cutoff.", "caveats": ["Spin–orbit coupling, which is left out, may narrow this gap. In our tests on 202 insulators with thallium, pooled over methods from PBE and r²SCAN to hybrids and G₀W₀, it took 0.15 eV off the gap in the median, and up to 1.0."]}, "structure": {"cell": {"a": 7.408, "c": 11.112}, "sites": [["Tl", "4d", 0, 0.5, 0.25], ["Te", "2a", 0, 0, 0], ["Br", "4e", 0, 0, 0.2451], ["Br", "8h", 0.2008, 0.3062, 0]], "relaxed_in": "r²SCAN", "starting_structure": "a measured one from the Crystallography Open Database", "before_relaxation": {"space_group": "P4/mnc", "cell": {"a": 7.468, "c": 10.682}, "sites": [["Tl", "4d", 0, 0.5, 0.25], ["Te", "2a", 0, 0, 0], ["Br", "4e", 0, 0, 0.255], ["Br", "8h", 0.2292, 0.2883, 0]]}}, "values": {"volume_Å3_per_atom": 33.88, "density_g_per_cm3": 5.53, "formation_energy_eV_per_atom": -0.704, "cohesive_energy_eV_per_atom": 2.3, "band_gap_eV": 2.32, "least_direct_gap_eV": 2.51, "magnetic_order": "none"}, "measured": ["Measured at an unlisted temperature: a = 7.468 Å and c = 10.682 Å (Journal of Alloys and Compounds 367, 115, 2004; COD 1533512). The relaxed volume is 2.4% larger. In the measured cell, the relaxed fractional coordinates put every atom within 0.26 Å of its measured place."], "notes_on_the_results": {"notes": ["Relaxed Tl₂TeBr₆: space group P4/mnc, 18 atoms in the primitive cell, 33.88 Å³ per atom, 5.53 g/cm³", "Neighbours: Tl has 8 Br (4 at 3.46 and 4 at 3.70 Å) [distorted TlBr₈ cube; 4 more Br at 4.22 Å]. Te has 6 Br (4 at 2.71 and 2 at 2.72 Å) [TeBr₆ octahedron]. Br1 has 1 Te at 2.72 Å and 4 Tl at 3.70 Å. Br2 has 1 Te at 2.71 Å and 2 Tl at 3.46 Å.", "DFT ends in this structure both from the starting structure and from a learned potential's guess.", "Formation energy: −0.704 eV per atom, from hcp Tl (space group P6_3/mmc), trigonal Te (space group P3_121) and solid Br₂ (space group Cmce).", "Magnetism: no moments survive from a start with parallel spins.", "Band gap (r²SCAN): 2.32 eV, indirect, from a point near k = (0.08, 0, 0) to R. The least direct gap is 2.51 eV, at R. Spin–orbit coupling, which is left out, may narrow this gap. In our tests on 202 insulators with thallium, pooled over methods from PBE and r²SCAN to hybrids and G₀W₀, it took 0.15 eV off the gap in the median, and up to 1.0. Here k is in the reciprocal axes of the conventional cell."]}, "run_times": {"this_calculation": ["VASP, r²SCAN single point, 2 runs (18 atoms, 8 k-points, spin-polarised, light settings): 5.4 to 5.7 min each on 4 vCPUs (AMD EPYC).", "The learned potential PET-OMat, finite-difference Hessian to precondition DFT's relaxation, 3 runs (18 atoms): 9 to 11 s each on 4 vCPUs (AMD EPYC), summing to 31 s.", "VASP, r²SCAN relaxation, 3 runs (18 atoms): from 6.7 min (8 k-points, 6 steps) to 8.2 min (8 k-points, 4 steps) on 16 vCPUs (AMD EPYC), summing to 23 min.", "VASP, r²SCAN single point with band energies (18 atoms, 18 k-points, bands at 81 k-points): 9.9 min on 16 vCPUs (AMD EPYC).", "Together these used 9.4 vCPU-hours."]}}